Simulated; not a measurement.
{"formula": "LaTiTeO6", "space_group": "P-31c", "property": "band gap", "method": {"name": "HSE06, without phonons or spin–orbit coupling", "program": "dft", "known_error": "We have no test on such magnets, and in our tests on 44 magnetic insulators of 3d metals HSE06 missed the measured gap by 0.7 eV on average."}, "notes": ["HSE06's band edges were sought on its k-mesh, at points where the ground state's bands lie at or near their edges, and where its own levels pointed to a narrower gap. So a place that symmetry doesn't fix is usually taken from those bands, and is only rough.", "HSE06 with spin–orbit coupling isn't set up here for magnets.", "Spin–orbit coupling, which is left out, may change this gap.", "Coordinates of k are in the reciprocal axes of the conventional cell.", "The remaining notes are on the crystal's structure and ground state.", "Without a U, r²SCAN can turn an insulating oxide or halide with moments into a metal.", "r²SCAN can give a metal moments that are too large, or that the real one lacks, and can choose the wrong order."], "structure": {"cell": {"a": 5.292, "c": 10.328}, "sites": [["La", "2b", 0, 0, 0], ["Ti", "2c", "1/3", "2/3", 0.25], ["Te", "2d", "2/3", "1/3", 0.25], ["O", "12i", 0.0041, 0.3729, 0.1441]], "relaxed_in": "r²SCAN", "starting_structure": "a calculated one from the Alexandria database"}, "values": {"band_gap_eV": 0.59, "gap_type": "indirect", "valence_top_at": "near k = (0.66, −0.32, 0.13)", "conduction_bottom_at": "Γ", "least_direct_gap_eV": 0.99, "least_direct_gap_at": "near k = (0.33, 0.33, 0.28)", "band_gap_with_spin_orbit_eV": null, "sizes_of_the_largest_moments_within_atomic_spheres_μB": {"Ti": 0.17, "Te": 0.12}}, "ground_state": {"method": "r²SCAN", "program": "dft", "energy_above_hull_meV_per_atom": 113, "band_gap_eV": 0.0, "band_gap_with_spin_orbit_eV": 0.0, "magnetic_order": "antiferromagnetic"}, "notes_on_the_results": {"notes": ["The structure was relaxed as a metal's, since r²SCAN leaves it no gap."]}, "run_times": {"this_property": ["HSE06 single point with band energies, 3 runs (18 atoms, 75 k-points, spin-polarised): from 2.5 min (bands at 8 k-points) to 2.9 min (bands at 11 k-points) on 16 vCPUs (Intel Xeon), summing to 8.1 min.", "PBEsol+U single point, 2 runs (18 atoms, 12 k-points, spin-polarised): 7 to 9 s each on 4 vCPUs (AMD EPYC).", "PBEsol+U search for the lowest filling of the orbitals (18 atoms, 12 k-points, spin-polarised, light settings): 7 s on 4 vCPUs (AMD EPYC).", "Together these used 2.2 vCPU-hours."]}}